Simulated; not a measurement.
{"formula": "Gd2IrO6", "space_group": "P2_12_12_1", "property": "Mössbauer parameters", "of": {"nucleus": "155Gd"}, "method": {"name": "r²SCAN", "program": "dft", "known_error": "In our tests its isomer shifts missed 17 measured ones by 0.02 mm/s on average, of a range of 0.7."}, "notes": ["The parameters are for atoms at rest. Velocities are for the γ ray of 86.5 keV. The coupling is eQVzz, for the ground level's tabulated quadrupole moment Q of +1270 mb (Stone, IAEA, INDC(NDS)-0833, 2021). A site's number counts its element's sites in the structure's order.", "The isomer shift is against a source in SmPd₃, from the density at the nucleus by a straight line that is fitted to the measured shifts of 17 sites. Thirteen of those sites are in closely related silicides, and none is in an oxide. In our tests on three metals, Vzz was 0.4 to 1.6 times the measured one.", "Spin–orbit coupling is left out, which can move the gradients at and beside Gd and Ir. In our tests it moved some heavy elements' by next to nothing, and Bi's in Bi₂Se₃ by over half.", "The gradients are those of the magnetic state, whose order, uneven filling of the orbitals or slight distortion can give a site a gradient or an asymmetry that the structure's symmetry forbids.", "Where the asymmetry is near 1, the signs and Vzz's axis say little.", "A range runs over a site's atoms, which the magnetic state makes differ.", "The remaining notes are on the crystal's structure and ground state.", "With spin–orbit coupling a gap in r²SCAN is usually too narrow, so it needn't be nearer the real one than the gap without.", "The magnetic orders were compared without spin–orbit coupling, which is strong on Ir, and can change which is lowest.", "r²SCAN can choose the wrong magnetic order, or give one to a crystal that really has none."], "caution": "The crystal's structure or ground state is in some doubt; see the notes after the results.", "values": {"sites": {"Gd1": {"isomer_shift_mm_per_s": 0.53, "quadrupole_coupling_mm_per_s": -5.37, "Vzz_1e21_V_per_m2": -12.2, "asymmetry": {"from": 0.95, "to": 0.97}, "Vzz_axis": "at 58° to its shortest bond (to O)"}, "Gd2": {"isomer_shift_mm_per_s": 0.53, "quadrupole_coupling_mm_per_s": -4.65, "Vzz_1e21_V_per_m2": -10.6, "asymmetry": {"from": 0.83, "to": 0.87}}}, "mean_isomer_shift_mm_per_s": 0.53}, "structure": {"cell": {"a": 5.303, "b": 9.189, "c": 9.9}, "sites": [["Gd", "4a", 0.0232, 0.1022, 0.4652], ["Gd", "4a", 0.0379, 0.2183, 0.8689], ["Ir", "4a", 0.0447, 0.4962, 0.3534], ["O", "4a", 0.0703, 0.8477, 0.0232], ["O", "4a", 0.1597, 0.941, 0.2928], ["O", "4a", 0.1763, 0.6338, 0.8185], ["O", "4a", 0.1846, 0.6404, 0.2374], ["O", "4a", 0.2303, 0.1122, 0.0705], ["O", "4a", 0.2499, 0.589, 0.4956]], "relaxed_in": "r²SCAN", "starting_structure": "a guess, made by putting other elements into another crystal's structure, and relaxing or resizing it with learned potentials"}, "ground_state": {"method": "r²SCAN", "program": "dft", "energy_above_hull_meV_per_atom": 0, "magnetic_order": "antiferromagnetic"}, "notes_on_the_results": {"notes": ["No hyperfine field is given, since in our tests at Eu and Gd its contact part was 3 to 8 times the whole measured field.", "The remaining notes are on the crystal's structure and ground state.", "The ground state's band edges weren't searched for again with spin–orbit coupling, so its gap with that may be too wide.", "Without a U, the gap in r²SCAN of a compound with moments on an open d shell can be several times too narrow."]}, "run_times": {"this_property": ["r²SCAN single point with electric field gradients (72 atoms, 48 k-points, spin-polarised): 13 min on 16 vCPUs (AMD EPYC)."]}}